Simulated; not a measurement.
{"formula": "K2AlF5·H2O", "space_group": "Cmcm", "property": "point defect", "of": {"defect": "S on F's site", "site": ["F", "8e", 0.1967, 0, 0]}, "method": {"name": "r²SCAN supercell at one k-point, searched from several starting structures in PBEsol, corrected for its size, and set against HSE06's band edges", "program": "VASP 6.6.1, with our DFT code for the band edges and the permittivity, and pydefect 0.10.1 for the correction", "known_error": "Twenty-four acceptors' levels were 0.26 eV from measured ones on average, and mostly too deep; formation energies were 0.5 eV off for Schottky and Frenkel pairs, nearly all in halides, and a like calculation of neutral oxygen vacancies was 0.8 eV off."}, "notes": ["Only the nearest neighbours are listed, so longer bonds may be left out.", "The remaining notes are on the crystal's structure and ground state.", "The gap in r²SCAN is typically 20 to 30% too narrow, by our tests."], "caution": "Some of these results are doubtful; see the notes after them.", "values": {"stable_charges": null, "transition_levels": null, "formation_energy_with_fermi_level_at_valence_band_top_eV": null, "formation_energy_with_fermi_level_in_mid_gap_eV": null}, "structure": {"cell": {"a": 9.045, "b": 7.992, "c": 7.489}, "sites": [["K", "8g", 0.2161, 0.2809, 0.25], ["Al", "4a", 0, 0, 0], ["O", "4c", 0, 0.5315, 0.25], ["H", "8f", 0, 0.3938, 0.6474], ["F", "4c", 0, 0.0016, 0.25], ["F", "8e", 0.1967, 0, 0], ["F", "8f", 0, 0.2238, 0.5]], "relaxed_in": "r²SCAN", "starting_structure": "a measured one from the Crystallography Open Database"}, "ground_state": {"method": "r²SCAN", "program": "our DFT code", "energy_above_hull_meV_per_atom": 0, "magnetic_order": "none"}, "notes_on_the_results": {"notes": ["Charges from +3 to −1 were calculated, in a supercell of 88 atoms whose images lie 11.0 Å apart. There, at one mean-value k-point, away from Γ, VASP relaxed 18 defect structures with PBEsol, and then, with r²SCAN, the best at each charge that the defect held. A relaxation stops, often at its first step in the second functional, once it is predicted to gain under 4 meV more in the first or 8 meV in the second, and that gain is counted. One that runs out of steps may have up to 50 meV left. The size correction (after Kumagai and Oba) uses a static permittivity of 5.5 to 6.1 by axis. Of three sites it is on the one that is lowest at a charge of −1, by 0.10 and 0.61 eV in PBEsol. Its other charges were started only there, and on another site its levels may differ.", "The band edges are HSE06's, by our DFT code, 8.4 eV apart. Aligned by the mean electrostatic potential, HSE06's valence-band top lies 0.98 eV below r²SCAN's, and its conduction-band bottom 0.27 eV above r²SCAN's, whose gap is 7.11 eV with the supercell's settings. Unless it is said below, a deep level stays put while those edges move, so its depth changes by that edge's shift.", "The defect's levels aren't settled, since at a charge of +3 a run didn't finish or didn't settle.", "The study goes on without counting those runs of the defect, so none of the numbers below is settled. As the Fermi level rises through the gap, the defect's charge goes from +3 to +2, then +1, then 0, then −1. (+3/+2) lies 2.13 eV above the valence-band top and 6.22 eV below the conduction-band bottom. (+2/+1) lies 2.26 eV above the valence-band top and 6.09 eV below the conduction-band bottom. (+1/0) lies 2.77 eV above the valence-band top and 5.58 eV below the conduction-band bottom. (0/−1) lies 4.23 eV above the valence-band top and 4.12 eV below the conduction-band bottom. A missing state could only deepen the acceptor level.", "At a charge of −1, it has 2 H at 2.16 Å, 1 Al at 2.25 Å and 4 K at 2.88 to 3.02 Å, where F had 1 Al at 1.78 Å and 4 K at 2.68 to 2.93 Å, and lies 0.5 Å off the site, and 2 H atoms have moved 0.8 to 0.9 Å towards the defect's site. At a charge of 0, with one unpaired electron and 81% of the atoms' spin on one S, it has 1 Al at 2.34 Å, 2 H at 2.69 Å and 4 K at 2.90 to 3.08 Å, where F had 1 Al at 1.78 Å and 4 K at 2.68 to 2.93 Å, and lies 0.4 Å off the site. At a charge of +1, it has 1 O at 1.76 Å, where F had 1 Al at 1.78 Å (of which 1 Al is now 2.70 Å away), and lies 0.9 Å off the site, and one O atom has moved 1.0 Å towards the defect's site. At a charge of +2, with one unpaired electron and 71% of the atoms' spin on one S, it has 1 O at 1.64 Å, where F had 1 Al at 1.78 Å (of which 1 Al is now 3.48 Å away), and lies 1.8 Å off the site, and one F atom has moved 1.1 Å towards the defect's site. At a charge of +3, it has 2 O at 1.59 to 1.74 Å, where F had 1 Al at 1.78 Å (of which 1 Al is now 3.45 Å away), and lies 1.6 Å off the site, and one O atom has moved 1.5 Å towards the defect's site.", "Formation energy, not settled: 4.06 eV with the Fermi level in mid-gap (−3.10 eV at the valence-band top and −0.06 eV at the conduction-band bottom), under the conditions of growth that favour the defect most, with chemical potentials, counted from the elements at 0 K, of −0.66 eV for S and −2.89 eV for F, in equilibrium with H₂ gas at 1000 K and 1 bar, solid K₂AlF₅ (structure by analogy), solid KHSO₄ from the Materials Project, solid (H₃O)₂KAlF₆ from the Materials Project and solid K₂Al(SO₄)F₃ from the Materials Project. Where the energy is below zero, the defect would form until it had moved the Fermi level.", "At a charge of −1 the defect can capture a hole from the valence-band top, which frees 4.23 eV. Its luminescence isn't settled, since its levels aren't, so these numbers are only for information. The atoms then move, by 4.0 amu^½ Å in mass-weighted distance, and give 1.42 eV to phonons, so the emission peaks at 2.81 eV. Of that relaxation, 0.66 eV is the correction for the cell's size, mostly for the ions' polarisation beyond it. The motion and its forces are only those within the cell. By the forces that set off that motion, the phonons' mean energy is 87 meV, and so the Huang–Rhys factor is 16. That makes the band 0.83 eV wide at half its height in the cold, and 0.86 eV at 300 K. The two states' parabolas cross 1.4 eV up, which is the classical barrier to capture without light. Any error in HSE06's gap passes into these energies.", "At a charge of +3 at least one starting structure didn't settle, or rearranged the whole cell, and is left out."]}, "run_times": {"this_property": ["Our DFT code, r²SCAN single point (22 atoms, 36 k-points): 26 s on 4 vCPUs (Intel Xeon).", "Our DFT code, HSE06 single point (22 atoms, 3×3×3 k-mesh): 17 s on 16 vCPUs (AMD EPYC).", "Our DFT code, r²SCAN single point with band energies (22 atoms, 64 k-points, bands at 4 k-points): 22 s on 4 vCPUs (Intel Xeon).", "Our DFT code, r²SCAN DFPT Γ-point phonons, permittivity and Born charges with their ground state (22 atoms, 36 k-points, further k-points of its own for the field's response): 30 s on 16 vCPUs (AMD EPYC).", "pydefect, finite-size charge corrections, 18 runs: 1 to 3 s each on 4 vCPUs, summing to 39 s.", "Its runs, timed or not, include those on the perfect crystal, and any on an element, but not those behind its hull of competing phases."]}}